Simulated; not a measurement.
{"formula": "C16H15N3O5", "space_group": "P-1", "property": "effective masses", "method": {"name": "r²SCAN+rVV10 without spin–orbit coupling or phonons, as the bare bands' conductivity masses, averaged over each edge's carriers at 300 K", "program": "The DFT code and BoltzTraP2 26.3.1"}, "notes": ["A carrier's mass is the harmonic mean over directions.", "The distance to the next band is the least at one k-point, among the states within 0.1 eV of the edge.", "A density-of-states mass gives the effective density of states at 300 K, and can lie under the conductivity mass where a band isn't parabolic.", "Values are capped at 50 mₑ. A heavier mass is only rough, and the interpolation's noise can make it far too light.", "Coordinates of k are in the reciprocal axes of the conventional cell."], "caution": "The crystal's structure or ground state is in some doubt; see the notes after the results.", "structure": {"cell": {"a": 8.145, "b": 8.351, "c": 11.735, "alpha": 81.17, "beta": 71.32, "gamma": 76.14}, "sites": [["C", "2i", 0.0767, 0.4978, 0.3288], ["C", "2i", 0.0897, 0.1788, 0.6198], ["C", "2i", 0.1542, 0.3207, 0.3228], ["C", "2i", 0.1219, 0.4585, 0.6505], ["C", "2i", 0.1705, 0.6144, 0.3205], ["C", "2i", 0.1639, 0.4601, 0.7684], ["C", "2i", 0.1776, 0.3164, 0.8461], ["C", "2i", 0.1836, 0.6057, 0.8019], ["C", "2i", 0.1949, 0.2934, 0.598], ["C", "2i", 0.2135, 0.316, 0.9543], ["C", "2i", 0.2167, 0.6028, 0.9113], ["C", "2i", 0.2352, 0.4598, 0.988], ["C", "2i", 0.363, 0.5975, 0.3001], ["C", "2i", 0.4086, 0.105, 0.2751], ["C", "2i", 0.3755, 0.2462, 0.5419], ["C", "2i", 0.4078, 0.0311, 0.1661], ["H", "2i", 0.0452, 0.9532, 0.6116], ["H", "2i", 0.1618, 0.2018, 0.8222], ["H", "2i", 0.1724, 0.72, 0.7448], ["H", "2i", 0.1792, 0.5549, 0.5867], ["H", "2i", 0.2234, 0.2023, 1.0123], ["H", "2i", 0.2676, 0.9629, 0.5673], ["H", "2i", 0.2628, 0.4633, 0.0717], ["H", "2i", 0.2735, 0.0295, 0.1677], ["H", "2i", 0.3373, 0.0439, 0.3588], ["H", "2i", 0.3835, 0.6974, 0.3404], ["H", "2i", 0.421, 0.4787, 0.338], ["H", "2i", 0.431, 0.6074, 0.2031], ["H", "2i", 0.4731, 0.0979, 0.0828], ["H", "2i", 0.4807, 0.9031, 0.1659], ["H", "2i", 0.5423, 0.1011, 0.2769], ["O", "2i", 0.0621, 0.2167, 0.3603], ["O", "2i", 0.0886, 0.7775, 0.3325], ["O", "2i", 0.1848, 0.8875, 0.8909], ["O", "2i", 0.2719, 0.7517, 0.0408], ["O", "2i", 0.3289, 0.2813, 0.2723], ["N", "2i", 0.1389, 0.0207, 0.599], ["N", "2i", 0.226, 0.7582, 0.95], ["N", "2i", 0.4734, 0.7913, 0.5065]], "relaxed_in": "r²SCAN+rVV10", "starting_structure": "a measured one from the Crystallography Open Database"}, "values": {"electron_mass_mₑ": 13, "electron_masses_by_direction_mₑ": {"along [1−10]": 6.7, "along [110]": 13, "normal to the ab plane": "over 50"}, "electron_density_of_states_mass_mₑ": 11, "effective_density_of_conduction_states_at_300_K_per_cm3": 9.6e+20, "conduction_bottom_at": "near k = (0.2, 0.33, −0.13)", "distance_to_the_next_conduction_band_eV": 0.01, "hole_mass_mₑ": 10, "hole_masses_by_direction_mₑ": {"at 6° from [1−10]": 4.5, "at 6° from [110]": 17, "at 4° from the normal to the ab plane": "over 50"}, "hole_density_of_states_mass_mₑ": 7.8, "effective_density_of_valence_states_at_300_K_per_cm3": 5.4e+20, "valence_top_at": "zone-boundary point k = (0.5, 0, 0.5)", "distance_to_the_next_valence_band_eV": 0.06}, "ground_state": {"method": "r²SCAN+rVV10", "program": "dft", "energy_above_hull_meV_per_atom": 320, "magnetic_order": "none"}, "notes_on_the_results": {"notes": ["Electrons, whose edge lies at a point near k = (0.2, 0.33, −0.13): 6.68 mₑ along [1−10], 13.2 along [110] and 2600 normal to the ab plane, with a harmonic mean of 13.3. Their density-of-states mass, with all bands and valleys, is 11.4 mₑ. At the edge's own wavevector, the next band lies 0.17 eV higher. Among the states within 0.1 eV of the edge, that vertical distance falls to about 0.01 eV.", "Holes, whose edge lies at the zone-boundary point k = (0.5, 0, 0.5): 4.49 mₑ at 6° from [1−10], 17.4 at 6° from [110] and 140 at 4° from the normal to the ab plane, with a harmonic mean of 10.4. Their density-of-states mass, with all bands and valleys, is 7.78 mₑ. At the edge's own wavevector, the next band lies 0.28 eV lower. Among the states within 0.1 eV of the edge, that vertical distance falls to about 0.06 eV.", "The remaining notes are on the crystal's structure and ground state.", "Its volume ends 8% smaller than in the measured structure from which it began. The calculation leaves out thermal and zero-point expansion.", "In our tests on crystals of molecules, so narrow a gap in r²SCAN+rVV10 was typically 25 to 40% narrower than HSE06's, which may itself be too narrow."], "on_the_method": {"known_error": "We have no test on crystals of molecules or on bands as narrow as its electrons' and holes', whose masses depend strongly on the functional, and whose real carriers often hop as small polarons."}}, "run_times": {"this_property": ["r²SCAN+rVV10 single point with band energies, 6 runs (78 atoms, 18 k-points): from 14 s (bands at 1 k-point) to 3.2 min (bands at 320 k-points) on 16 vCPUs, summing to 8.4 min.", "BoltzTraP2, band interpolation and Boltzmann transport (78 atoms, 4 bands, 321 irreducible k-points): 5 s on 4 vCPUs (AMD EPYC).", "Together these used 2.2 vCPU-hours."]}}